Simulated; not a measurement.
{"fragment": "SiH2I", "formula": "SiH2I", "covered_by": "F*, 24 in the cell, or 15.7 a nm²", "face": "TaSi₂(10-12)", "about": "Part of a network of reactions for the thermal atomic layer deposition of TaSi2 on itself. The slab was cut from the crystal at rev-vdW-DF2's lattice (a = 4.800, c = 6.586 Å), and is 7.6 Å thick, with its lowest 52% of atoms held and Si outermost. In rev-vdW-DF2 it had the lowest surface energy of 24 endings of 6 low-index faces that aren't polar, each in its smallest cell, at chemical potentials midway between those of the film's equilibria with its two neighbouring solids. In rev-vdW-DF2's tests of this slab with Cl, CO and an adatom, a finer k-mesh than the energies' moved an energy of adsorption by up to 0.009 eV (0.6%), a wider cell (where the site was the same) by 0.01 eV (0.7%), and more held layers by 0.06 eV (3.8%), where the percentages are of those energies' mean size.", "method": "Plane-wave PAW DFT in our DFT code. rev-vdW-DF2 made the structures and vibrations, from starts that learned potentials proposed, and r²SCAN+rVV10, optB88-vdW and RPBE are single points on those structures. optB88-vdW is close kin to rev-vdW-DF2, so their agreement shows little. RPBE has no dispersion, so it binds large fragments too weakly, to the slab and to each other. A star marks what is adsorbed. Energies are electronic, with no zero-point energy unless they say so. PET-MAD ran with D3 dispersion. The slab is Ta27Si60, with its lowest 45 atoms held, in a cell of 1.53 nm² by 25 Å, with a dipole correction. Its k-mesh is 2×2 shifted for structures and 3×3 shifted for energies, which are extrapolated from a Gaussian smearing of 0.2 eV. Each energy had a search for lower electronic states. rev-vdW-DF2's also tested for a magnet, and the other methods have spin only where it found one. In a bond or a structure the slab's atoms are marked (s) and the layer's (l), and z is from the slab's highest atom under the layer alone. Atoms count as bonded within 1.22 times the sum of their covalent radii plus 0.1 Å, and hollows of different stacking aren't told apart. Wavenumbers are with the slab held still, so by the reduced mass the stretch of a bond to one of its atoms is too low, by up to about half where that atom is much the lighter. The layer is held still too, so the stretch of a heavy atom's bond to one of its light atoms can be several times too low. The layer's copies are spectators, and whatever the equation names is added to them. Every structure has that same count, which stay whole on the slab but are arranged anew, and its energy is taken against the layer alone, as its own search arranged it, which needn't be the lowest way. What is added can squeeze the spectators into the rest of a small cell, which can cost more than on a wide face at this coverage. Only a metal atom that is added, bare or in a complex, may bond to spectators, and not if one of its ligands is their like. Any other bond to one counts as another species, and so as another step. Whether such a layer would form, or last at a process's temperature, isn't tested here.", "the_layer_alone_in_rev-vdW-DF2": {"copies_by_their_bonds": {"F to 1 Si": 12, "F to 1 Si and 1 Ta": 11, "F to 2 Si": 1}, "it_rebuilds_the_face": "It moves atoms of the slab by up to about 1.8 Å."}, "known_errors": ["Against 9 binding energies of H, O and small molecules on Ru, Rh and Ir, derived from measurements, the mean absolute error was 0.33 eV (29% of the mean size) in rev-vdW-DF2, 0.49 (43%) in r²SCAN+rVV10, 0.33 (29%) in optB88-vdW and 0.29 (25%) in RPBE. In rev-vdW-DF2, all of them were too strong. RPBE's error is mostly that of NH₃ and two alkanes, which it binds too weakly or not at all. In rev-vdW-DF2, 7 differences between them of over 0.2 eV (0.61 on average) were 25% off, and 100% had the right sign. So rev-vdW-DF2 missed our pass mark (0.2 eV and 25%, with differences under 50% off and 85% right in sign). Trends between faces are barely tested. No measured case had a halogen, a precursor or a large ligand, or was on Mo or a compound.", "That check is of clean faces. Among spectators only two values were checked, water's binding among O on Ru and CO's barrier to burning among O on Rh (with 0.44 of a layer, against the measured 0.5), and the mean absolute error was 0.18 eV (20% of the mean size) in rev-vdW-DF2, 0.33 (37%) in r²SCAN+rVV10, 0.18 (21%) in optB88-vdW and 0.27 (30%) in RPBE. These are too few for a pass.", "A lower arrangement may exist. A fragment that is no step's reactant has seldom had such a start.", "Of 161 random states and tops on covered faces, a search twice as long from another seed found one lower by over 0.1 eV for 29 (18%), by 1.12 eV at most, and only a higher one for 25. It found one for 1 of the 2 that had none.", "In 14 random cases with no spin in the narrower cells, VASP's r²SCAN+rVV10 gave the saddles' heights over their two ends within 0.008 eV of this program's on average (1.0% of their mean size), and 0.04 eV at worst."], "search": "The learned potential PET-MAD relaxed 118 starts, and then 96 changes to the lowest. Some were set aside, as a spectator rose out of contact with the slab (13 starts); one of the slab's atoms left its site (12 starts); it broke up (12 starts); it bonded to a spectator (11 starts). Another learned potential relaxed the lowest again. DFT relaxed 2 of the proposed structures.", "reaction": "SiH4(g) + HI(g) → SiH2I* + 1.5 H2(g)", "its_energy_eV": {"covered": {"r²SCAN+rVV10": -1.31, "optB88-vdW": -1.29, "RPBE": -0.41, "signs": "agree"}, "clean": {"rev-vdW-DF2": -1.77, "r²SCAN+rVV10": -1.87, "optB88-vdW": -1.74, "RPBE": -0.98}}, "rise_from_the_clean_face_eV": {"r²SCAN+rVV10": 0.56, "optB88-vdW": 0.45, "RPBE": 0.57, "signs": "agree"}, "in_rev-vdW-DF2": {"bonded": "Si to 1 Si", "bonded_on_the_clean_face": "Si to 1 Si and 1 Ta; H to 1 Ta", "bonds_to_the_slab_Å": {"Si1–Si(s)": [2.44]}, "own_bonds_Å": {"Si1–H2": 1.49, "Si1–H3": 1.48, "Si1–I4": 2.45}, "bader_charge_e": 0.29, "bader_charges_e": {"Si1": 1.93, "H2": -0.6, "H3": -0.58, "I4": -0.45}, "work_function_eV": {"the_layer_alone": 6.22, "with_it": 5.99}, "wavenumbers_cm-1": "25 47 66 127 230 367 429 678 721 872 2167 2224", "to_the_nearest_spectators_Å": ["H3–F(l) 2.51", "H2–F(l) 2.82", "Si1–F(l) 2.84"], "structure_Å": "Si1 0.00 0.00 1.14; H2 1.34 0.61 1.34; H3 -0.10 -1.40 1.61; I4 -1.60 1.28 2.48; Si(s) -0.30 0.05 -1.28; F(l) -1.50 -3.16 0.48; F(l) 2.75 2.61 -0.07; F(l) 2.07 -1.82 0.46"}, "notes_on_the_results": {"doubts": ["SiH2I*, with the layer, moves an atom of the slab by about 1.82 Å, so it doesn't simply lie on the face as that was cut."]}, "run_times": ["a search for a fragment's layers with the learned potential PET-MAD (123 atoms): 4,101 s on 16 vCPUs (AMD EPYC).", "anneals by molecular dynamics, and relaxations with a learned potential, and not DFT (111 atoms): 147 s on one shared H100.", "relaxations with a learned potential, and not DFT, 2 runs (111 to 115 atoms): 1 to 2 s each on one shared H100.", "rev-vdW-DF2 relaxation of a slab in our DFT code, 7 runs (111 to 115 atoms): 88 to 249 s each on 16 vCPUs (AMD EPYC, Intel Xeon).", "rev-vdW-DF2 single point on a slab in our DFT code, with a search for lower electronic states, 7 runs (111 to 115 atoms): 29 to 442 s each on 16 vCPUs (AMD EPYC, Intel Xeon).", "a search for a fragment's poses with the learned potential PET-MAD (91 atoms): 237 s on 16 vCPUs (AMD EPYC).", "a search for a fragment's poses among spectators with the learned potential PET-MAD (115 atoms): 2,567 s on 16 vCPUs (Intel Xeon).", "r²SCAN+rVV10 single point on a slab in our DFT code, with a search for lower electronic states, 3 runs (111 to 115 atoms): 202 to 518 s each on 16 vCPUs (AMD EPYC, Intel Xeon).", "optB88-vdW single point on a slab in our DFT code, with a search for lower electronic states, 3 runs (111 to 115 atoms): 70 to 164 s each on 16 vCPUs (AMD EPYC, Intel Xeon).", "RPBE single point on a slab in our DFT code, with a search for lower electronic states, 3 runs (111 to 115 atoms): 65 to 208 s each on 16 vCPUs (AMD EPYC, Intel Xeon).", "rev-vdW-DF2 force constants of an adsorbate by finite differences in our DFT code (115 atoms): 1,693 s on 16 vCPUs (Intel Xeon)."]}